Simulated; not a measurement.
{"formula": "KNaP3", "space_group": "Fmmm", "property": "refractive index and optical absorption", "method": {"name": "r²SCAN by independent particles, moved to HSE06's gap, without excitons, local fields, phonons or spin–orbit coupling", "program": "dft", "known_error": "In our tests on 54 crystals with direct gaps over 1.2 eV, it missed the refractive index measured below the gap by 3% on average, while Abbe numbers were about a quarter too high, and absorption near the edge was often only half the measured."}, "notes": ["Local fields, which are strong in a molecule or a molecular ion, would lower the index most along its bonds, and can halve the birefringence.", "Coordinates of k are in the reciprocal axes of the conventional cell."], "values": {"refractive_index_at_long_wavelengths": 2.75, "electronic_permittivity": 7.57, "refractive_index_at_589_nm": 3.53, "refractive_index_at_589_nm_by_polarisation": {"along a": 3.71, "along b": 2.8, "along c": 4.03}, "birefringence_at_long_wavelengths": 0.928, "birefringence_at_589_nm": 1.224, "abbe_number": null, "onset_of_direct_absorption_at_1_per_μm_eV": 1.57, "onset_above_band_gap_eV": 0.59, "onset_of_direct_absorption_at_10_per_μm_eV": 1.73, "direct_absorption_at_589_nm_per_μm": 26, "efficiency_of_an_ideal_solar_cell_0.5_μm_thick_by_direct_absorption_percent": 16.9}, "structure": {"cell": {"a": 8.962, "b": 8.939, "c": 12.286}, "sites": [["K", "8h", 0, 0.2153, 0], ["Na", "8f", 0.25, 0.25, 0.25], ["P", "8i", 0, 0, 0.321], ["P", "16n", 0.2063, 0, 0.4124]], "relaxed_in": "r²SCAN", "starting_structure": "a calculated one from the Open Quantum Materials Database"}, "ground_state": {"method": "r²SCAN", "program": "dft", "energy_above_hull_meV_per_atom": 23, "magnetic_order": "none"}, "notes_on_the_results": {"notes": ["Every transition is moved up by 0.33 eV, which makes the least direct gap 1.26 eV, as in HSE06. The band gap in HSE06 is 0.98 eV, and without phonons nothing is absorbed between the two.", "The transition across r²SCAN's least direct gap, at the zone-boundary point k = (0, 1, 0), is weak: its Kane energy 2|p|²/m is 0.06 eV, as a mean over polarisations (0.00 along a, 0.18 along b and 0.00 along c). The first transition at that point whose mean Kane energy is 1 eV or more lies 0.50 eV higher.", "Direct absorption that is under 1 per μm, but can still matter in a thick piece, begins at the least direct gap of 1.26 eV.", "Some polarisation reaches 1 per μm at 1.55 eV, and at 1.88 eV all of them do, a spread of 0.33 eV. By axis, it is first reached at 1.69 eV along a, 1.88 eV along b and 1.55 eV along c.", "Up to 8 eV, the mean ε₂, smoothed by 0.1 eV, has peaks of 9.2 at 2.2 eV, 7.6 at 3.9 eV, 9.7 at 5.8 eV and 6.1 at 7.8 eV.", "Light of 589 nm lies above the direct gap, so the index there is the real part of a complex one, which we haven't tested and which can change fast with the wavelength. The mean index doesn't rise from 656 nm to 486, where it is 3.42 and 1.82, so it has no Abbe number.", "Sunlight (AM1.5G) offers 49.5 mA/cm² above the band gap of 0.98 eV, of which a film 500 nm thick on a mirror, with no reflection at its front, absorbs 27.4 by direct transitions. With only the radiative loss of a perfect absorber with that gap, a film's efficiency would be 16.9%.", "The onsets share the error of HSE06's gap. In our tests on 27 semiconductors to which it gave under 1 eV, HSE06 missed the measured gap by 0.2 eV on average.", "The remaining notes are on the crystal's structure and ground state.", "At its size, the gap in r²SCAN is typically 20 to 40% too narrow, by our tests, and can be under half the real one."]}, "run_times": {"this_property": ["HSE06 single point with band energies (10 atoms, 75 k-points, bands at 3 k-points): 15 s on 16 vCPUs (Intel Xeon).", "r²SCAN single point with independent-particle optics (10 atoms, 128 k-points, 79 bands, k·p interpolation between the k-points): 49 s on 4 vCPUs (Intel Xeon).", "r²SCAN single point with independent-particle optics (10 atoms, 128 k-points, 1 k-point for the optics, 16 empty bands): 18 s on 4 vCPUs (Intel Xeon).", "Together these used 8.5 vCPU-minutes."]}}